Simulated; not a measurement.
{"formula": "Tl3TaSe4", "space_group": "I-43m", "property": "dielectric response", "method": {"name": "r²SCAN perturbation theory for the field, and r²SCAN+rVV10 finite displacements for the vibrations, at 0 K", "program": "dft", "known_error": "In our tests against measurements, in r²SCAN, electronic permittivities over 5, in transition metals' compounds, were typically 16% too high (12 crystals), and static ones under 20 in those compounds were 13% off (10, mostly measured at room temperature)."}, "notes": ["The indices and the reflectance, at normal incidence, hold well below the gap and above the vibrations, and the polarisability is by Clausius and Mossotti's relation.", "Tensors have x along a and y in the plane of a and b, and a Born tensor is that of the atom at its site's listed position, with a row for each direction of the field.", "The listed frequencies are harmonic, at Γ and transverse, with each degenerate set given once. Stability away from Γ wasn't calculated.", "The static permittivity is for a cell that keeps its shape, so it leaves out any part from a piezoelectric strain.", "The values leave out spin–orbit coupling.", "The remaining notes are on the crystal's structure and ground state.", "The gap in r²SCAN+rVV10 is typically 20 to 30% too narrow, by our tests.", "With spin–orbit coupling a gap in r²SCAN+rVV10 is usually too narrow, so it needn't be nearer the real one than the gap without."], "structure": {"cell": {"a": 7.873}, "sites": [["Tl", "6b", 0, 0.5, 0.5], ["Ta", "2a", 0, 0, 0], ["Se", "8c", 0.176, 0.176, 0.176]], "relaxed_in": "r²SCAN+rVV10", "starting_structure": "a calculated one from the Materials Project"}, "values": {"static_permittivity": 17.6, "electronic_permittivity": 7.24, "ionic_permittivity": 10.4, "refractive_index": 2.69, "principal_refractive_indices": [2.691, 2.691, 2.691], "birefringence": 0.0, "reflectance_below_the_gap": 0.21, "electronic_polarisability_Å3_per_formula_unit": 39.3, "static_permittivity_tensor": [[17.6, 0, 0], [0, 17.6, 0], [0, 0, 17.6]], "electronic_permittivity_tensor": [[7.24, 0, 0], [0, 7.24, 0], [0, 0, 7.24]], "born_charges_e": [{"site": "Tl", "mean": 2.16, "tensor": [[3.81, 0, 0], [0, 1.33, 0], [0, 0, 1.33]]}, {"site": "Ta", "mean": 1.83}, {"site": "Se", "mean": -2.08, "tensor": [[-2.08, -0.51, -0.51], [-0.51, -2.08, -0.51], [-0.51, -0.51, -2.08]]}], "infrared_active_frequencies_cm-1": [31, 60, 105, 275], "permittivity_that_each_adds": [0.23, 9.18, 0.51, 0.43], "other_optical_frequencies_cm-1": [29, 86, 98, 252], "highest_polar_longitudinal_frequency_cm-1": 284}, "ground_state": {"method": "r²SCAN+rVV10", "program": "dft", "energy_above_hull_meV_per_atom": 0, "magnetic_order": "none"}, "notes_on_the_results": {"notes": ["Of the 10.4 that the ions add to the mean permittivity, 9.18 comes from the vibration at 60 cm⁻¹ (kinetic energy 56% Tl, 24% Se and 19% Ta). The lowest vibration that adds 0.1 or more is at 31 cm⁻¹ (86% Tl), and adds 0.23. The polar vibrations' mean frequency, weighted by what each adds and taken over inverse squares, is 60 cm⁻¹.", "The lowest optical vibration's kinetic energy is 79% Tl and 21% Se, and the highest one's 57% Se and 43% Ta."]}, "run_times": {"this_property": ["r²SCAN+rVV10 finite-difference Γ-point phonons with their ground state (8 atoms, 4×4×4 k-mesh): 21 s on 16 vCPUs (AMD EPYC).", "r²SCAN DFPT permittivity and Born charges with their ground state (8 atoms, 4×4×4 k-mesh, further k-points of its own for the field's response): 55 s on 4 vCPUs (AMD EPYC).", "Together these used 9.3 vCPU-minutes."]}}